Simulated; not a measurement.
{"formula": "PbCoHBP2O9", "space_group": "P-1", "property": "orbital make-up of the electronic states", "method": {"name": "r²SCAN+U (U = 2.3 eV on Co), with Löwdin's projections of the states", "program": "our DFT code", "known_error": "In our tests on eleven compounds of Cr to Ni, VASP's U, which acts on other orbitals than our DFT code's, gave the d states 1 to 9 points more of the valence edge, in one made the lowest empty state another band's, and moved the d states' centre up by up to 0.4 eV and the anion's p down by up to 0.6 in the five where those were compared, while another choice of orbitals often changes a share by 10 to 60% of itself."}, "notes": ["Our DFT code projects the states on free atoms' orbitals, made orthogonal by Löwdin's method, and our own script averages over energy, so counts and shares are approximate.", "A shell's centre is the mean energy of the middle 80% of its filled states, over all its element's atoms, and its marks are the means around their 10% and 90% points. Its count includes its share of the bonds, so a formally empty shell has one too.", "What a shell has below the lowest energy that is counted, as in the 2s bands of N, O and F, is left out, so its count can be short.", "Energies are from the valence-band top, and states are counted down to −12 eV, or −17 for Pb 6s. A shell may have gaps between its marks, so its centre is a mean and needn't be a level. Weight in a distant band can pull a mark far out, and the centre too.", "The U lowers the filled states of the shell that it acts on and raises the empty ones, so these figures depend on its size.", "The shares of the highest filled and the lowest empty state are means over any states that are degenerate with them. Those within 0.3 eV can differ, since a flatter band nearby can outweigh that state.", "The rest of the states lies in shells that aren't named, such as most elements' outer s, or in no orbital, as between the atoms. Most metals' empty p shells aren't projected on, so their neighbours' counts and shares take in part of that weight.", "These states are calculated without spin–orbit coupling, which would split Pb 6p.", "The remaining notes are on the crystal's structure and ground state.", "In our tests on oxides, the gap in r²SCAN with a U missed measured ones by 0.5 eV on average, and was about as often too wide as too narrow.", "r²SCAN+U can choose the wrong magnetic order, or give one to a crystal that really has none."], "caution": "The crystal's structure or ground state is in some doubt; see the notes after the results.", "values": {"filled_shells": {"Pb 6s": {"electrons_per_atom": 1.9, "centre_eV": -5.57, "lower_mark_eV": -8.1, "upper_mark_eV": -1.3}, "Pb 6p": {"electrons_per_atom": 0.8, "centre_eV": -4.04, "lower_mark_eV": -6.8, "upper_mark_eV": -1.8}, "Co 3d": {"electrons_per_atom": 7.2, "centre_eV": -2.18, "lower_mark_eV": -5.2, "upper_mark_eV": -0.2}, "H 1s": {"electrons_per_atom": 0.3, "centre_eV": -7.35, "lower_mark_eV": -8.7, "upper_mark_eV": -4.1}, "B 2p": {"electrons_per_atom": 1.1, "centre_eV": -7.37, "lower_mark_eV": -9.8, "upper_mark_eV": -4.1}, "P 3p": {"electrons_per_atom": 1.1, "centre_eV": -6.08, "lower_mark_eV": -8.7, "upper_mark_eV": -3.3}, "O 2p": {"electrons_per_atom": 5.0, "centre_eV": -3.81, "lower_mark_eV": -7.9, "upper_mark_eV": -1.3}}, "shares_within_0.3_eV_of_the_valence_band_top_percent": {"Co 3d": 75, "O 2p": 22, "Pb 6s": 1, "Pb 6p": 1, "the rest": 1}, "shares_within_0.3_eV_of_the_conduction_band_bottom_percent": {"Co 3d": 95, "O 2p": 2, "Pb 6p": 1, "the rest": 2}, "shares_of_the_highest_filled_state_percent": {"Co 3d": 72, "O 2p": 26, "Pb 6s": 1, "the rest": 1}, "shares_of_the_lowest_empty_state_percent": {"Co 3d": 94, "O 2p": 2, "Pb 6p": 2, "the rest": 1}}, "structure": {"cell": {"a": 5.222, "b": 7.888, "c": 8.401, "alpha": 89.96, "beta": 79.36, "gamma": 87.75}, "sites": [["Pb", "2i", 0.2312, 0.3047, 0.0808], ["Co", "2i", 0.2311, 0.8016, 0.1977], ["H", "2i", 0.0227, 0.8332, 0.5006], ["B", "2i", 0.3749, 0.7457, 0.5452], ["P", "2i", 0.2723, 0.9352, 0.8191], ["P", "2i", 0.3066, 0.4306, 0.7044], ["O", "2i", 0.0115, 0.0302, 0.1998], ["O", "2i", 0.0595, 0.3734, 0.8144], ["O", "2i", 0.1994, 0.815, 0.4429], ["O", "2i", 0.2346, 0.6082, 0.6424], ["O", "2i", 0.2783, 0.7898, 0.942], ["O", "2i", 0.377, 0.3117, 0.554], ["O", "2i", 0.4003, 0.093, 0.8659], ["O", "2i", 0.444, 0.8716, 0.656], ["O", "2i", 0.4709, 0.5675, 0.2006]], "relaxed_in": "r²SCAN+U (U = 2.3 eV on Co)", "starting_structure": "a calculated one from the Materials Project"}, "ground_state": {"method": "r²SCAN+U", "program": "our DFT code", "energy_above_hull_meV_per_atom": 0, "magnetic_order": "antiferromagnetic"}, "notes_on_the_results": {"notes": ["The remaining notes are on the crystal's structure and ground state.", "The electrons with a U may settle in several states, and this is the lowest that a search found in this cell."]}, "run_times": {"this_property": ["Our DFT code, r²SCAN+U single point with density of states (30 atoms, 60 k-points, 539-point k-mesh for the density of states, spin-polarised): 6.6 min on 16 vCPUs (AMD EPYC)."]}}